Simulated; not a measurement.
{"formula": "BaPdIn6", "space_group": "P4/mmm", "property": "optical response and colour of a metal", "method": {"name": "r²SCAN", "program": "dft", "known_error": "In our tests on 21 metals, its reflectance near 633 nm missed the measured one by 4 percentage points in the median, but by 19 to 28 in copper, TiN and AuAl₂, and in an earlier test by 38 in VN."}, "notes": ["The spectrum is that of independent particles, without local fields or spin–orbit coupling. The free electrons' damping isn't calculated, but taken as 0.1 eV. The transitions between bands are smeared by 0.1 eV, and their lifetimes, which would smooth peaks and dips, are left out.", "A reflectance is a flat surface's at normal incidence, and the colour is that of its mirror reflection in daylight. They and ε are means over polarisations. The film is free-standing and has that mean ε, and the sunlight is AM1.5G. The sphere is far smaller than the wavelength, and a value for a range is a mean over photon energy.", "The lowest plasmon is taken as the first energy at which ε₁ rises through zero with an ε₂ under 2, or under 5 if that zero is sharp. The strongest peak of energy loss can lie far higher. Over 8 eV ε₁ often grazes zero, so the plasmon can be many eV wide, and another zero could have counted. Its energy hasn't been tested against measurement."], "values": {"unscreened_plasma_energy_of_free_electrons_eV": 5.14, "least_unscreened_plasma_energy_over_polarisations_eV": 3.45, "polarisation_of_plasmon_and_onset": "across c", "lowest_plasmon_eV": 11.01, "interband_onset_eV": null, "reflectance_percent": {"450 nm": 63, "550 nm": 61, "633 nm": 60, "650 nm": 59}, "permittivity_at_633_nm": {"ε1": -2.8, "ε2": 25}, "interband_ε2": {"0.5 eV": 45, "0.75 eV": 42, "1 eV": 26, "1.25 eV": 21, "1.5 eV": 21, "2 eV": 25, "3 eV": 14, "5 eV": 4.2}, "plasmonic_quality_−ε1/ε2_at_633_nm": 0.11, "colour_CIELAB": {"L*": 83, "a*": 1, "b*": -1, "C*": 2}, "sunlight_absorbed_by_an_opaque_piece_percent": 36, "daylight_through_a_10_nm_film_percent": 20, "width_of_hyperbolic_range_eV": 0.0, "absorption_of_a_small_sphere_in_water_um2_per_um3": {"400 to 700 nm": 13, "700 to 1350 nm": 5.7}, "mean_interband_ε2_from_800_to_2500_nm": 29}, "structure": {"cell": {"a": 4.828, "c": 9.125}, "sites": [["Ba", "1a", 0, 0, 0], ["Pd", "1b", 0, 0, 0.5], ["In", "2h", 0.5, 0.5, 0.1533], ["In", "4i", 0, 0.5, 0.3381]], "relaxed_in": "r²SCAN", "starting_structure": "a calculated one from the Open Quantum Materials Database"}, "ground_state": {"method": "r²SCAN", "program": "dft", "energy_above_hull_meV_per_atom": 12, "magnetic_order": "none"}, "notes_on_the_results": {"notes": ["The free electrons' plasma energy is 5.14 eV (5.8 across c and 3.5 along c). The plasmon is given for light polarised across c, where the crystal conducts best. That polarisation's ε₁ first rises through zero at 1.44 eV, but with an ε₂ of 19 that is too damped to count as a plasmon. The lowest zero that is sharp, or has little loss, is the plasmon at 11.01 eV.", "For light polarised across c, the ε₂ of the transitions between bands is already over 1 at 0.3 eV, the lowest energy that is looked at, so no onset is given. A clear window, in which it stays under 1 just above the plasmon, is looked for only where the plasmon lies under 5 eV.", "At 633 nm, by axis, ε is −8.1 + 26i across c and 7.7 + 22i along c. Depending on the polarisation, it reflects 64% across c and 51% along c, a contrast of 13 points.", "The absorption of a small sphere of it in water has no strong, clear peak between 0.5 and 5 eV, but rises to 122 μm² per μm³ by 5 eV. The sphere's plasmon needs ε₁ near −3.5 and a small ε₂.", "From 1.67 eV to 2.46 eV, ε₁ is negative for one polarisation and positive for another, and that is the widest of several such stretches. But to count as hyperbolic it has to be larger in size than ε₂ in both, and no such range is 0.05 eV wide. Within that stretch it comes nearest at 1.97 eV, where ε is −8.4 + 26i across c and 7.5 + 23i along c."]}, "run_times": {"this_property": ["r²SCAN single point with independent-particle optics (8 atoms, 294 k-points, 69 empty bands): 30 min on 4 vCPUs (AMD EPYC)."]}}